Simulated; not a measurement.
{"material": "amorphous SiO₂/largely crystalline HfO₂ with an oxide layer of 75% Pb and 25% Ce", "family": "dipole layers between amorphous silica and largely crystalline hafnia", "design": {"dopant": "Pb", "codopant": "Ce", "share": 25}, "added_cations_1e14_per_cm2": {"Ce": 1.81, "Pb": 5.44}, "method": "Learned potentials made this structure. NEP89 quenched the two films, and PET-MAD relaxed them, and then, with every mass set to 25 u, melted the middle of the stack at 5000 K, held it at 3200 K for 4.5 ps, cooled it to 1400 K in 9 ps and then to 100 K, and relaxed it. r²SCAN at 500 eV (PAW, Γ point, dipole correction) then relaxed it for up to 12 steps, towards 0.12 eV/Å. Atoms tagged 0 stayed where the potentials put them, and those tagged 2 moved as one body. The undoped stacks' and crystalline oxides' values were calculated beforehand in the DFT code, with the same PAW files. A threshold shift is the vacuum step of a blank, which is the same stack with a layer of HfO₂, less this stack's.", "check_against_measurements": "This method missed its check: for six elements, differences between mean shifts were 0.32 V off, where 0.25 was allowed and predicting no change gives 0.44. That supports a large change's direction, and not its size. The other quantities are unchecked. No measured shift was compared for Ce. No measured shift was compared for Pb.", "limits": "There is no silicon channel, gate metal or fixed charge, and the layer was put at the interface by hand. The potentials have no explicit long-range electrostatics. PET-MAD's energies favour large dipoles more than r²SCAN's do, so it probably exaggerates differences between layers. The slab's free faces can set its gap. The melt's height is fixed by an assumed volume for each oxide, which the added thickness mostly repeats.", "note": "This is one small glass. Its step scatters from glass to glass by 0.6 to 1.2 V, depending on the layer, so only the mean of many is a prediction. A state's shares are as the DFT code divides it among the atoms, and another division would give other shares.", "zero_of_the_shifts": "The blank only adds HfO₂ to HfO₂, which should shift nothing, yet its vacuum step lies 0.26 ± 0.05 V from that of the stack with no layer, for an unknown cause. So the zero of these shifts is unsure by about that much, and those from the blank were mostly more negative than the measured ones.", "threshold_shift_of_all_cells_V": {"mean": -0.707, "standard_error": 0.065, "cells": 122, "mean_from_the_stack_with_no_layer": -0.448}, "r2SCAN": {"vacuum_step_hafnia_less_silica_eV": -0.898, "slab_gap_eV": 1.536, "highest_filled_state_shares": {"O": 0.68, "Si": 0.01, "Hf": 0.02, "Pb": 0.26, "Ce": 0.04}, "lowest_empty_state_shares": {"O": 0.03, "Si": 0.0, "Hf": 0.0, "Pb": 0.0, "Ce": 0.96}, "threshold_shift_V": -0.368, "largest_force_left_eV_per_angstrom": 0.092, "dopants": {"Ce": {"effective_coordination_number": 4.73, "oxygen_bond_angstrom": 2.229, "share_of_its_oxygens_on_Si": 0.3, "share_of_its_oxygens_on_Hf": 0.6}, "Pb": {"effective_coordination_number": 3.65, "oxygen_bond_angstrom": 2.33, "share_of_its_oxygens_on_Si": 0.31, "share_of_its_oxygens_on_Hf": 0.62}}, "Si_O_Si_bridges": 45, "oxygens_on_one_Si": 6, "O_O_bonds": 0}, "structure_from_the_learned_potentials": {"cell_angstrom": [10.5, 10.5, 30.0], "elements": "O O Si O O O O O O Si Si O Si Si Si O O O Si O O O Si O O O Si Si O O Si O O O Si O Si O O Si O O O O O Si O Si O Si Si O O Si Si Si O O O O O Si O O O O Si Si O O O O Hf O O Hf Hf O O Hf O O O Hf O O O O O O O O O Hf O O O Hf Hf O O Hf O Hf O O Hf O Hf O Hf O O O Hf O Hf Hf O O O O O Hf Hf O Hf Hf Hf Hf O O O O O O Hf O O O O Hf O O Pb O Pb O Ce O Ce O O O O Pb O O Pb Pb Pb O", "tags": "011110111000001011111011111000010110111000100010011000110110111011010101211221211111222112112222112221111222212121111222221121121111112211222222111111111111111111", "positions_angstrom": [[4.499, 5.243, 8.264], [1.934, 2.618, 10.054], [5.751, 4.651, 12.505], [6.947, 8.455, 13.302], [2.526, 5.956, 12.709], [5.368, 9.921, 8.094], [6.885, 5.756, 13.028], [9.196, 0.278, 9.62], [8.304, 6.704, 10.994], [0.792, 3.009, 8.914], [7.914, 2.068, 6.64], [8.447, 5.785, 8.773], [2.76, 0.124, 5.9], [0.438, 2.083, 6.13], [7.637, 6.941, 9.536], [2.792, 8.955, 5.486], [0.604, 6.604, 11.114], [8.244, 8.348, 8.959], [9.714, 7.25, 11.61], [6.013, 6.927, 9.542], [2.899, 0.637, 11.777], [0.823, 3.657, 5.745], [3.331, 9.619, 11.411], [6.084, 1.324, 10.098], [7.182, 9.479, 10.912], [8.323, 1.795, 11.536], [1.803, 1.809, 11.489], [3.788, 9.513, 8.287], [1.086, 4.467, 8.196], [6.609, 2.054, 5.635], [2.963, 7.455, 6.317], [2.276, 8.478, 11.838], [4.731, 3.863, 6.01], [6.35, 3.183, 12.15], [4.684, 5.946, 9.757], [4.02, 1.155, 5.481], [2.204, 6.867, 11.466], [9.732, 8.817, 11.181], [4.74, 9.175, 12.099], [8.201, 5.135, 7.316], [9.337, 1.757, 5.887], [6.716, 5.608, 6.747], [0.341, 1.115, 11.452], [8.079, 3.522, 7.344], [2.84, 0.066, 7.519], [6.01, 0.874, 8.51], [5.13, 5.071, 11.05], [5.057, 2.26, 6.168], [9.622, 5.495, 6.546], [9.56, 1.538, 10.571], [6.712, 1.746, 11.566], [3.342, 8.028, 7.794], [1.396, 0.926, 5.44], [5.08, 5.308, 6.735], [1.576, 2.646, 14.378], [7.712, 7.025, 13.643], [7.493, 1.018, 7.831], [1.856, 2.774, 12.778], [4.789, 4.44, 13.76], [1.676, 6.366, 6.334], [3.254, 6.608, 10.212], [6.309, 9.525, 12.266], [9.883, 2.879, 9.717], [4.261, 6.503, 5.936], [3.49, 9.618, 9.833], [9.315, 7.064, 13.183], [0.707, 5.04, 6.683], [8.617, 9.386, 10.149], [0.707, 1.94, 7.712], [1.918, 9.567, 17.057], [5.08, 1.998, 7.78], [6.335, 0.602, 12.686], [9.024, 4.651, 23.021], [5.571, 10.18, 20.838], [8.8, 5.018, 17.003], [3.772, 2.064, 24.127], [7.272, 2.065, 24.129], [1.65, 2.39, 17.64], [5.521, 6.013, 24.502], [2.068, 8.932, 19.076], [2.037, 10.131, 20.851], [5.479, 4.939, 20.902], [8.973, 4.926, 20.774], [9.035, 8.908, 19.107], [0.268, 8.787, 22.745], [9.025, 3.208, 24.551], [3.772, 8.786, 22.742], [9.166, 9.096, 17.029], [5.542, 2.189, 20.726], [3.776, 6.065, 22.543], [1.966, 7.422, 20.571], [0.249, 7.647, 18.737], [7.266, 8.785, 22.744], [9.017, 9.899, 23.029], [7.27, 6.066, 22.543], [9.018, 0.765, 24.501], [2.224, 1.309, 15.109], [0.255, 6.243, 20.372], [5.52, 9.903, 23.032], [7.277, 3.536, 22.735], [2.021, 3.206, 24.545], [0.268, 0.999, 20.536], [3.888, 2.435, 18.861], [5.513, 3.678, 19.248], [2.015, 4.921, 20.913], [0.273, 6.067, 22.542], [5.525, 4.653, 23.02], [5.521, 0.768, 24.508], [0.269, 7.31, 24.132], [8.997, 10.196, 20.86], [3.771, 7.311, 24.131], [0.022, 2.486, 14.806], [9.016, 8.454, 24.556], [5.611, 8.828, 17.021], [8.858, 3.808, 18.795], [3.738, 7.72, 18.799], [7.301, 6.373, 20.468], [0.271, 2.063, 24.125], [2.02, 6.011, 24.498], [3.775, 3.535, 22.733], [2.021, 0.764, 24.498], [0.268, 0.816, 22.542], [9.069, 7.465, 20.628], [7.311, 1.128, 20.366], [7.267, 7.31, 24.132], [0.333, 4.68, 18.943], [2.113, 3.684, 19.214], [2.02, 9.898, 23.026], [5.478, 8.902, 19.114], [3.734, 6.357, 20.411], [7.326, 7.699, 18.81], [9.352, 2.29, 17.332], [3.688, 4.961, 18.931], [0.247, 10.341, 18.908], [3.778, 0.816, 22.544], [2.02, 8.454, 24.554], [3.832, 1.035, 20.428], [1.942, 2.177, 20.527], [7.268, 0.816, 22.545], [0.273, 3.536, 22.731], [5.518, 8.457, 24.56], [2.024, 4.65, 23.02], [9.021, 6.013, 24.5], [5.523, 3.21, 24.546], [6.497, 6.203, 16.922], [3.813, 10.205, 18.949], [7.18, 10.296, 16.434], [7.129, 5.056, 18.948], [0.486, 0.866, 16.773], [5.51, 7.452, 20.59], [3.886, 2.542, 16.448], [7.275, 10.275, 18.828], [7.178, 2.55, 18.89], [4.875, 0.833, 16.078], [2.351, 3.87, 15.135], [10.016, 7.072, 16.317], [7.87, 6.983, 15.24], [9.255, 2.23, 20.221], [3.75, 9.427, 15.706], [3.364, 5.802, 14.629], [8.55, 3.34, 15.477], [5.41, 3.782, 17.096]]}, "structure_after_r2SCAN": {"cell_angstrom": [10.5, 10.5, 30.0], "elements": "O O Si O O O O O O Si Si O Si Si Si O O O Si O O O Si O O O Si Si O O Si O O O Si O Si O O Si O O O O O Si O Si O Si Si O O Si Si Si O O O O O Si O O O O Si Si O O O O Hf O O Hf Hf O O Hf O O O Hf O O O O O O O O O Hf O O O Hf Hf O O Hf O Hf O O Hf O Hf O Hf O O O Hf O Hf Hf O O O O O Hf Hf O Hf Hf Hf Hf O O O O O O Hf O O O O Hf O O Pb O Pb O Ce O Ce O O O O Pb O O Pb Pb Pb O", "tags": "011110111000001011111011111000010110111000100010011000110110111011010101211221211111222112112222112221111222212121111222221121121111112211222222111111111111111111", "positions_angstrom": [[4.499, 5.243, 8.264], [1.931, 2.608, 10.042], [5.714, 4.642, 12.485], [6.928, 8.434, 13.24], [2.49, 5.951, 12.663], [5.368, 9.921, 8.094], [6.867, 5.733, 12.977], [9.176, 0.282, 9.602], [8.28, 6.72, 10.975], [0.792, 3.009, 8.914], [7.914, 2.068, 6.64], [8.447, 5.785, 8.773], [2.76, 0.124, 5.9], [0.438, 2.083, 6.13], [7.625, 6.948, 9.515], [2.792, 8.955, 5.486], [0.58, 6.629, 11.069], [8.242, 8.348, 8.934], [9.69, 7.257, 11.593], [6.002, 6.934, 9.517], [2.874, 0.64, 11.782], [0.823, 3.657, 5.745], [3.305, 9.626, 11.403], [6.06, 1.323, 10.09], [7.146, 9.481, 10.861], [8.301, 1.811, 11.513], [1.778, 1.807, 11.48], [3.788, 9.513, 8.287], [1.086, 4.467, 8.196], [6.609, 2.054, 5.635], [2.963, 7.455, 6.317], [2.248, 8.486, 11.826], [4.731, 3.863, 6.01], [6.293, 3.166, 12.139], [4.674, 5.96, 9.748], [4.02, 1.155, 5.481], [2.178, 6.882, 11.435], [9.693, 8.829, 11.18], [4.72, 9.174, 12.066], [8.201, 5.135, 7.316], [9.337, 1.757, 5.887], [6.716, 5.608, 6.747], [0.32, 1.103, 11.428], [8.079, 3.522, 7.344], [2.84, 0.066, 7.519], [6.01, 0.874, 8.51], [5.111, 5.067, 11.024], [5.057, 2.26, 6.168], [9.622, 5.495, 6.546], [9.54, 1.54, 10.554], [6.692, 1.742, 11.556], [3.342, 8.028, 7.794], [1.396, 0.926, 5.44], [5.08, 5.308, 6.735], [1.459, 2.68, 14.342], [7.68, 7.005, 13.595], [7.493, 1.018, 7.831], [1.79, 2.796, 12.75], [4.745, 4.46, 13.736], [1.676, 6.366, 6.334], [3.252, 6.635, 10.196], [6.289, 9.518, 12.227], [9.878, 2.882, 9.705], [4.261, 6.503, 5.936], [3.468, 9.631, 9.825], [9.291, 7.049, 13.162], [0.707, 5.04, 6.683], [8.595, 9.389, 10.126], [0.707, 1.94, 7.712], [1.78, 9.61, 16.978], [5.08, 1.998, 7.78], [6.333, 0.586, 12.668], [8.858, 4.663, 22.94], [5.414, 10.2, 20.752], [8.668, 5.036, 16.95], [3.607, 2.077, 24.045], [7.107, 2.078, 24.047], [1.49, 2.421, 17.548], [5.356, 6.026, 24.42], [1.905, 8.951, 19.006], [1.869, 10.149, 20.768], [5.309, 4.958, 20.819], [8.81, 4.945, 20.693], [8.873, 8.924, 19.031], [0.103, 8.8, 22.664], [8.86, 3.221, 24.469], [3.606, 8.799, 22.661], [9.013, 9.097, 16.96], [5.379, 2.204, 20.645], [3.611, 6.078, 22.462], [1.802, 7.446, 20.498], [0.094, 7.66, 18.662], [7.101, 8.798, 22.662], [8.851, 9.912, 22.947], [7.105, 6.079, 22.462], [8.852, 0.778, 24.42], [2.086, 1.332, 15.06], [0.098, 6.261, 20.301], [5.354, 9.916, 22.95], [7.111, 3.549, 22.654], [1.856, 3.219, 24.463], [0.108, 1.013, 20.453], [3.726, 2.458, 18.786], [5.36, 3.693, 19.179], [1.861, 4.939, 20.831], [0.107, 6.08, 22.46], [5.359, 4.666, 22.938], [5.355, 0.781, 24.426], [0.104, 7.322, 24.05], [8.844, 10.214, 20.776], [3.605, 7.324, 24.05], [-0.101, 2.537, 14.733], [8.851, 8.467, 24.474], [5.459, 8.843, 16.947], [8.702, 3.836, 18.732], [3.57, 7.741, 18.727], [7.14, 6.395, 20.395], [0.105, 2.076, 24.044], [1.854, 6.024, 24.416], [3.609, 3.548, 22.652], [1.855, 0.777, 24.417], [0.103, 0.829, 22.46], [8.915, 7.484, 20.552], [7.156, 1.142, 20.289], [7.101, 7.323, 24.051], [0.175, 4.696, 18.875], [1.952, 3.711, 19.136], [1.854, 9.911, 22.945], [5.311, 8.917, 19.042], [3.572, 6.372, 20.331], [7.164, 7.72, 18.742], [9.205, 2.297, 17.254], [3.525, 4.979, 18.842], [0.093, 10.365, 18.809], [3.613, 0.829, 22.463], [1.855, 8.466, 24.473], [3.668, 1.056, 20.348], [1.773, 2.197, 20.435], [7.102, 0.829, 22.463], [0.107, 3.549, 22.65], [5.352, 8.47, 24.479], [1.859, 4.663, 22.938], [8.855, 6.026, 24.418], [5.358, 3.223, 24.465], [6.358, 6.212, 16.833], [3.649, 10.234, 18.868], [7.034, 10.322, 16.366], [6.969, 5.077, 18.877], [0.337, 0.886, 16.69], [5.346, 7.471, 20.511], [3.751, 2.539, 16.404], [7.117, 10.3, 18.747], [7.031, 2.569, 18.823], [4.756, 0.833, 16.003], [2.234, 3.904, 15.092], [9.906, 7.073, 16.281], [7.791, 6.958, 15.188], [9.106, 2.248, 20.141], [3.62, 9.452, 15.633], [3.3, 5.806, 14.6], [8.415, 3.387, 15.41], [5.261, 3.813, 17.023]]}, "run_times": ["melt and quench of 2 cells with the learned potential PET-MAD, 64 runs (162 atoms): 2,190 to 7,304 s each on 4 vCPUs (AMD EPYC, Intel Xeon).", "r²SCAN relaxation, 128 runs (162 atoms): 320 to 14,587 s each on 16 vCPUs (AMD EPYC, Intel Xeon).", "HSE06 single point, 3 runs (162 atoms): 591 to 923 s each on 16 vCPUs (AMD EPYC)."]}